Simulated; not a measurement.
{"formula": "Ga(NH3)F3", "space_group": "Aem2", "property": "large polarons", "method": {"name": "r²SCAN+rVV10, by Fröhlich's model and Feynman's solution of it, from the band masses, the Born charges and the vibrations at Γ, with the response to a field in r²SCAN", "program": "dft", "known_error": "In our tests on six simple semiconductors and halides, the electrons' coupling lay within 20% of the value that follows from measurements in five (listed by Devreese, arXiv:cond-mat/0004497) and was half of it in CuCl (whose measured phonon we took from memory), and holes, edges of d or f bands and compounds of Pb, Bi or Po weren't tested."}, "notes": ["Masses are in electron masses, at the polar phonons' energy from each band edge, and α is the Fröhlich coupling. The model leaves out short-range forces, which can trap a carrier whatever its α.", "Here k is in the reciprocal vectors of the cell that is given.", "The remaining notes are on the crystal's structure and ground state.", "The gap in r²SCAN+rVV10 is typically 20 to 30% too narrow, by our tests."], "caution": "Some of these results are doubtful; see the notes after them.", "values": {"electron_frohlich_coupling": null, "electron_polaron_binding_meV": null, "electron_polaron_mass_m_e": null, "hole_frohlich_coupling": null, "hole_polaron_binding_meV": null, "hole_polaron_mass_m_e": null, "mean_longitudinal_polar_phonon_meV": null}, "structure": {"cell": {"a": 5.416, "b": 5.428, "c": 9.566}, "sites": [["Ga", "4c", 0.2514, 0.25, 0], ["N", "4c", 0.2022, 0.25, 0.2038], ["H", "4c", 0.0198, 0.25, 0.2319], ["H", "8d", 0.2813, 0.0981, 0.2481], ["F", "4a", 0, 0, 0.4765], ["F", "4b", 0.5, 0, 0.0175], ["F", "4c", 0.2951, 0.25, 0.8087]], "relaxed_in": "r²SCAN+rVV10", "starting_structure": "a measured one from the Crystallography Open Database"}, "ground_state": {"method": "r²SCAN+rVV10", "program": "dft", "energy_above_hull_meV_per_atom": 0, "magnetic_order": "none"}, "notes_on_the_results": {"notes": ["A vibration at Γ is imaginary, at 57i cm⁻¹, so the crystal would distort. That vibration's kinetic energy is 100% F.", "ε∞ is 2.29. What follows is for the undistorted crystal, and leaves out any vibration that stays imaginary with the long wave's own field. By the others, 1/ε∞ − 1/ε₀, as a mean over directions, is 0.262. The longitudinal polar modes that screen most lie between 34 and 100 meV. Of all this, only ε∞ counts as a value.", "Electrons, at Γ: the conductivity mass is 0.53, and α uses ⟨√m⟩² = 0.53. Summed over the polar modes, α is 3.04, and with a mean phonon of 57 meV the length √(ħ/2mω) is 11.2 Å. The polaron is bound by 182 meV, and its mass is 1.0. None of these numbers for the electrons counts as a value, since the crystal would distort.", "Holes, at a point near k = (0.5, 0.52, 0): the conductivity mass is 5.0, and α uses ⟨√m⟩² = 6.3. Summed over the polar modes, α is 10.55, and with a mean phonon of 58 meV the length √(ħ/2mω) is 3.2 Å. The polaron is bound by 845 meV, and its mass is 800. The polaron's binding and mass are unsure, since so strongly coupled a carrier may well trap itself and hop, which a large polaron's model doesn't describe. None of these numbers for the holes counts as a value, since the crystal would distort, and since their band is so far from a parabola that the fitted conductivity mass may be far too light, and since in r²SCAN+rVV10 another valley at a point near k = (0.04, 0.29, 0), or a flat stretch of the band, lies within 0.05 eV of their edge, and the model leaves that out."]}, "run_times": {"this_property": ["r²SCAN+rVV10 finite-difference Γ-point phonons with their ground state (16 atoms, 72 k-points): 55 s on 16 vCPUs (AMD EPYC).", "r²SCAN DFPT permittivity and Born charges with their ground state (16 atoms, 72 k-points, further k-points of its own for the field's response): 9 s on 16 vCPUs (AMD EPYC).", "r²SCAN+rVV10 single point with band energies, 5 runs (16 atoms, 72 k-points): from 7 s (bands at 1 k-point) to 17 s (bands at 49 k-points) on 4 vCPUs (AMD EPYC), summing to 50 s.", "r²SCAN+rVV10 single point with band energies (16 atoms, 72 k-points, bands at 197 k-points): 9 s on 16 vCPUs (AMD EPYC).", "Together these used 23 vCPU-minutes."]}}